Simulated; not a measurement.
{"formula": "CaCuSF", "space_group": "P4/nmm", "property": "spin–orbit splittings at the band edges", "method": {"name": "r²SCAN with spin–orbit coupling", "program": "dft", "known_error": "In our tests on 11 semiconductors with no atom heavier than tellurium, r²SCAN's split-off energies were typically 5% under the measured ones (in Carrier and Wei, arXiv:cond-mat/0403409), while its gaps are usually too narrow, and its spin splittings have had only one test against measurement (Sakano et al., arXiv:1205.3005)."}, "notes": ["The bands, and so the gap, were made self-consistent with spin–orbit coupling, with no atom moved.", "The crystal has an inversion, which with time reversal keeps every level twofold, so no band's spins are split.", "The remaining notes are on the crystal's structure and ground state.", "r²SCAN puts Cu's and Ag's filled d levels too high, so such a compound's gap is typically 0.6 to 1.1 eV too narrow, and can close."], "values": {"r²SCAN_gap_without_the_coupling_eV": 2.09, "r²SCAN_gap_with_the_coupling_eV": 2.07, "valence_top_at": "Γ", "conduction_bottom_at": "Γ", "valence_spin_splitting_meV": 0, "valence_spin_splitting_coefficient_α_eV_Å": 0, "conduction_spin_splitting_meV": 0, "conduction_spin_splitting_coefficient_α_eV_Å": 0}, "structure": {"origin_choice": 2, "cell": {"a": 3.784, "c": 8.382}, "sites": [["Ca", "2c", 0.25, 0.25, 0.3402], ["Cu", "2a", 0.75, 0.25, 0], ["S", "2c", 0.25, 0.25, 0.8247], ["F", "2b", 0.75, 0.25, 0.5]], "relaxed_in": "r²SCAN", "starting_structure": "a calculated one, made by putting other elements into a structure from the Materials Project or the Crystallography Open Database and relaxing it with the learned potential PET-OMat"}, "ground_state": {"method": "r²SCAN", "program": "dft", "energy_above_hull_meV_per_atom": 3, "magnetic_order": "none"}, "notes_on_the_results": {"notes": ["Without the coupling, neither edge is a threefold level that lies clear of the other bands, so no split-off energy is given."]}, "run_times": {"this_property": ["r²SCAN+SOC single point with band energies (8 atoms, 72 k-points, with a search for the band edges over many further k-points): 10 s on 16 vCPUs (AMD EPYC)."]}}